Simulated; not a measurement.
{"material": "amorphous SiO₂/largely crystalline HfO₂ with an oxide layer of 50% Mg and 50% V, at 3.6×10¹⁴ cations/cm²", "family": "thinner and thicker dipole layers between amorphous silica and largely crystalline hafnia", "design": {"dopant": "V", "codopant": "Mg", "share": 50, "cations": 4}, "added_cations_1e14_per_cm2": {"Mg": 1.81, "V": 1.81}, "method": "Learned potentials made this structure. NEP89 quenched the two films, and PET-MAD relaxed them, and then, with every mass set to 25 u, melted the middle of the stack at 5000 K, held it at 3200 K for 4.5 ps, cooled it to 1400 K in 9 ps and then to 100 K, and relaxed it. r²SCAN at 500 eV (PAW, Γ point, dipole correction) then relaxed it for up to 12 steps, towards 0.12 eV/Å. Atoms tagged 0 stayed where the potentials put them, and those tagged 2 moved as one body. The undoped stacks' and crystalline oxides' values were calculated beforehand in the DFT code, with the same PAW files. A threshold shift is the vacuum step of a blank, which is the same stack with a layer of HfO₂, less this stack's. The blank's layer has as many cations as this one. What HSE06 adds to the blank is taken from a blank with eight. No cell was tested for whether bonds still join the silica to the hafnia.", "check_against_measurements": "At this dose the method failed its check. With La, Al and Y, mean shifts from the blank were 0.165 V off, where predicting no shift gives 0.166, though the three came out in the measured order. From the stack with no layer, which wasn't the check's zero, they were 0.05 V off. The measured values were interpolated or scaled from other doses, and the other elements and quantities are unchecked at this one. Measured with Mg alone, in other stacks: −0.2 V (Ritzenthaler et al., ICICDT 2015) and −0.5 V (Sato et al., VLSI Symposium 2008), both at unknown doses. No measured shift was compared for V.", "limits": "There is no silicon channel, gate metal or fixed charge, and the layer was put at the interface by hand. The potentials have no explicit long-range electrostatics. PET-MAD's energies favour large dipoles more than r²SCAN's do, so it probably exaggerates differences between layers. The slab's free faces can set its gap. The melt's height is fixed by an assumed volume for each oxide, which the added thickness mostly repeats.", "note": "This is one small glass. Its step scatters from glass to glass by 0.6 to 1.2 V, depending on the layer, so only the mean of many is a prediction. A state's shares are as the DFT code divides it among the atoms, and another division would give other shares.", "zero_of_the_shifts": "The blank only adds HfO₂ to HfO₂, which should shift nothing, yet its vacuum step lies 0.21 ± 0.05 V from that of the stack with no layer, for an unknown cause. So the zero of these shifts is unsure by about that much, and those from the blank were mostly more negative than the measured ones. This layer's mean shift is negative from the blank and positive from the stack with no layer, so the calculation doesn't show which way it moves a threshold.", "threshold_shift_of_all_cells_V": {"mean": -0.188, "standard_error": 0.069, "cells": 125, "mean_from_the_stack_with_no_layer": 0.022}, "r2SCAN": {"vacuum_step_hafnia_less_silica_eV": -1.811, "slab_gap_eV": 1.551, "highest_filled_state_shares": {"Si": 0.04, "O": 0.94, "Hf": 0.0, "V": 0.0, "Mg": 0.02}, "lowest_empty_state_shares": {"Si": 0.01, "O": 0.26, "Hf": 0.01, "V": 0.71, "Mg": 0.0}, "threshold_shift_V": 0.209, "largest_force_left_eV_per_angstrom": 0.102, "dopants": {"Mg": {"effective_coordination_number": 3.82, "oxygen_bond_angstrom": 1.978, "share_of_its_oxygens_on_Si": 0.44, "share_of_its_oxygens_on_Hf": 0.56}, "V": {"effective_coordination_number": 4.02, "oxygen_bond_angstrom": 1.743, "share_of_its_oxygens_on_Si": 0.44, "share_of_its_oxygens_on_Hf": 0.56}}, "Si_O_Si_bridges": 41, "oxygens_on_one_Si": 14, "O_O_bonds": 0}, "structure_from_the_learned_potentials": {"cell_angstrom": [10.5, 10.5, 28.0], "elements": "Si Si O O Si O O Si O Si Si Si O O O O Si Si O O O O Si O O O O O Si O Si O O O O O Si O Si O Si O O O O O O O O O Si O Si Si Si Si O Si O O O O O Si Si O O O O O O Si O O O O O O Hf O O O O O Hf O O Hf O Hf O O Hf O O O Hf Hf O Hf Hf O O Hf O O O O Hf Hf O Hf Hf Hf O O O O Hf O O O O O O O Hf O Hf Hf O O Hf O O O O Hf Hf Hf O Hf O O V O O Mg Mg O O O O O V", "tags": "10011110111001011101001010100101101010011100011111101000111000010011101011221221211222222111112112122221121222212121111222111111212221212121112211111111111", "positions_angstrom": [[9.204, 2.15, 15.391], [10.06, 7.42, 6.395], [2.42, 7.739, 7.533], [3.588, 8.064, 9.868], [8.765, 9.641, 14.297], [0.85, 3.46, 9.675], [6.526, 4.01, 10.698], [6.4, 3.985, 6.941], [6.732, 0.562, 11.017], [2.614, 1.15, 11.808], [5.865, 0.049, 14.572], [7.18, 6.887, 6.089], [9.618, 8.591, 7.447], [1.591, 0.603, 10.722], [2.889, 2.609, 8.458], [0.523, 9.143, 9.686], [1.295, 3.816, 11.201], [7.77, 3.828, 9.678], [6.654, 5.325, 5.999], [1.965, 5.326, 11.413], [2.307, 5.9, 5.738], [6.117, 7.909, 5.358], [5.204, 4.827, 11.18], [0.992, 3.598, 6.932], [4.107, 4.279, 10.107], [8.722, 7.001, 5.529], [8.279, 5.328, 12.834], [6.251, 1.048, 8.505], [8.091, 9.01, 7.812], [3.031, 3.783, 14.682], [3.432, 8.661, 8.384], [10.287, 6.719, 11.753], [4.084, 0.953, 11.12], [0.709, 1.144, 8.379], [8.237, 2.23, 9.683], [4.889, 4.062, 7.511], [9.427, 5.277, 11.694], [2.571, 5.163, 8.212], [4.986, 8.916, 5.983], [1.144, 8.172, 13.598], [1.371, 10.414, 9.258], [9.297, 5.56, 15.269], [0.806, 8.001, 5.491], [0.138, 6.085, 7.156], [6.625, 2.439, 6.36], [5.517, 0.7, 13.182], [10.411, 4.031, 12.036], [4.856, 4.631, 12.731], [4.672, 9.542, 15.073], [8.837, 4.94, 10.223], [4.346, 7.71, 11.24], [2.778, 10.134, 8.376], [8.287, 4.706, 14.351], [1.266, 2.675, 8.266], [3.678, 4.028, 8.578], [6.469, 0.862, 6.88], [5.334, 6.458, 10.98], [5.351, 0.149, 11.692], [6.132, 1.281, 15.543], [7.447, 4.266, 8.141], [7.717, 10.283, 6.824], [4.834, 8.659, 7.589], [3.55, 8.438, 5.296], [7.415, 0.8, 9.604], [1.484, 5.181, 6.986], [7.299, 7.582, 7.574], [2.219, 2.726, 11.963], [8.096, 9.812, 9.267], [7.112, 9.474, 14.565], [5.354, 0.035, 5.956], [5.164, 9.035, 11.699], [2.321, 7.546, 5.919], [5.443, 3.1, 18.172], [8.324, 2.463, 16.765], [3.663, 4.326, 22.652], [6.108, 7.821, 22.7], [1.494, 5.109, 16.475], [6.428, 6.069, 20.888], [7.545, 0.821, 21.168], [2.001, 7.934, 16.091], [3.707, 6.066, 20.692], [9.147, 0.587, 15.029], [0.343, 9.453, 17.833], [8.962, 9.568, 20.691], [7.545, 4.32, 21.174], [8.916, 7.821, 22.649], [3.662, 0.822, 22.643], [2.296, 7.818, 21.17], [6.103, 0.816, 22.693], [4.948, 5.101, 14.688], [4.431, 5.096, 16.714], [10.168, 4.541, 18.713], [9.039, 9.804, 18.521], [5.311, 6.982, 14.943], [8.909, 0.823, 22.644], [1.298, 5.742, 13.941], [1.335, 5.737, 18.404], [10.21, 6.068, 22.277], [0.302, 2.458, 15.737], [2.296, 4.32, 21.174], [4.961, 9.567, 22.272], [6.427, 2.571, 20.886], [1.182, 9.569, 20.89], [5.401, 5.091, 18.303], [3.236, 7.408, 12.424], [6.107, 4.316, 22.704], [4.378, 8.342, 17.552], [8.955, 2.574, 20.692], [4.959, 6.067, 22.28], [2.293, 0.821, 21.172], [3.706, 2.577, 20.693], [8.605, 6.151, 18.448], [7.548, 7.818, 21.173], [6.446, 1.171, 17.47], [1.177, 6.068, 20.883], [10.133, 1.247, 18.452], [2.268, 10.441, 16.143], [8.201, 7.951, 19.096], [9.085, 2.821, 18.649], [8.914, 4.326, 22.65], [3.709, 9.566, 20.687], [1.176, 2.569, 20.882], [2.315, 0.685, 18.957], [2.492, 2.598, 16.979], [10.237, 6.779, 17.472], [9.14, 9.578, 12.772], [3.613, 2.219, 18.618], [7.282, 9.737, 17.272], [10.208, 9.568, 22.279], [0.242, 7.043, 15.416], [0.858, 7.817, 22.7], [0.852, 0.821, 22.701], [4.958, 2.569, 22.278], [6.734, 6.448, 17.498], [0.856, 4.317, 22.7], [7.518, 4.426, 19.01], [3.665, 7.82, 22.642], [2.487, 9.128, 17.812], [10.207, 2.57, 22.276], [5.902, 8.16, 16.427], [7.741, 1.039, 19.078], [2.644, 9.36, 14.575], [6.432, 9.568, 20.88], [8.955, 6.071, 20.691], [1.554, 6.634, 12.581], [2.651, 4.309, 19.032], [2.086, 7.521, 18.996], [10.063, 8.818, 11.304], [1.026, 0.992, 17.19], [2.535, 0.293, 13.19], [9.418, 8.482, 15.231], [4.705, 0.651, 18.068], [6.795, 4.6, 14.952], [8.774, 3.146, 14.226], [1.822, 3.573, 15.764]]}, "structure_after_r2SCAN": {"cell_angstrom": [10.5, 10.5, 28.0], "elements": "Si Si O O Si O O Si O Si Si Si O O O O Si Si O O O O Si O O O O O Si O Si O O O O O Si O Si O Si O O O O O O O O O Si O Si Si Si Si O Si O O O O O Si Si O O O O O O Si O O O O O O Hf O O O O O Hf O O Hf O Hf O O Hf O O O Hf Hf O Hf Hf O O Hf O O O O Hf Hf O Hf Hf Hf O O O O Hf O O O O O O O Hf O Hf Hf O O Hf O O O O Hf Hf Hf O Hf O O V O O Mg Mg O O O O O V", "tags": "10011110111001011101001010100101101010011100011111101000111000010011101011221221211222222111112112122221121222212121111222111111212221212121112211111111111", "positions_angstrom": [[9.377, 1.925, 15.259], [10.06, 7.42, 6.395], [2.42, 7.739, 7.533], [3.594, 8.03, 9.856], [8.857, 9.433, 14.184], [0.874, 3.452, 9.676], [6.583, 3.964, 10.668], [6.4, 3.985, 6.941], [6.8, 0.634, 11.015], [2.688, 1.088, 11.761], [5.961, -0.158, 14.479], [7.18, 6.887, 6.089], [9.618, 8.591, 7.447], [1.623, 0.577, 10.702], [2.889, 2.609, 8.458], [0.549, 9.117, 9.639], [1.389, 3.766, 11.183], [7.821, 3.797, 9.648], [6.654, 5.325, 5.999], [2.068, 5.282, 11.361], [2.307, 5.9, 5.738], [6.117, 7.909, 5.358], [5.266, 4.784, 11.137], [0.992, 3.598, 6.932], [4.145, 4.247, 10.092], [8.722, 7.001, 5.529], [8.385, 5.207, 12.825], [6.251, 1.048, 8.505], [8.091, 9.01, 7.812], [3.201, 3.555, 14.555], [3.432, 8.661, 8.384], [10.374, 6.627, 11.705], [4.146, 0.899, 11.054], [0.709, 1.144, 8.379], [8.306, 2.212, 9.609], [4.889, 4.062, 7.511], [9.515, 5.197, 11.668], [2.571, 5.163, 8.212], [4.986, 8.916, 5.983], [1.182, 8.08, 13.497], [1.372, 10.408, 9.24], [9.438, 5.34, 15.251], [0.806, 8.001, 5.491], [0.138, 6.085, 7.156], [6.625, 2.439, 6.36], [5.539, 0.577, 13.15], [10.523, 3.98, 12.035], [4.94, 4.546, 12.678], [4.804, 9.296, 14.956], [8.907, 4.88, 10.202], [4.425, 7.689, 11.19], [2.778, 10.134, 8.376], [8.434, 4.497, 14.302], [1.266, 2.675, 8.266], [3.678, 4.028, 8.578], [6.469, 0.862, 6.88], [5.382, 6.413, 10.942], [5.424, 0.118, 11.628], [6.269, 1.04, 15.476], [7.447, 4.266, 8.141], [7.717, 10.283, 6.824], [4.834, 8.659, 7.589], [3.55, 8.438, 5.296], [7.448, 0.807, 9.578], [1.484, 5.181, 6.986], [7.299, 7.582, 7.574], [2.316, 2.672, 11.928], [8.085, 9.799, 9.262], [7.21, 9.274, 14.447], [5.354, 0.035, 5.956], [5.3, 9.0, 11.56], [2.321, 7.546, 5.919], [5.66, 2.832, 18.035], [8.523, 2.219, 16.648], [3.911, 4.026, 22.511], [6.356, 7.521, 22.558], [1.7, 4.806, 16.373], [6.676, 5.769, 20.746], [7.793, 0.521, 21.026], [2.187, 7.693, 15.925], [3.955, 5.766, 20.55], [9.292, 0.363, 14.903], [0.54, 9.176, 17.672], [9.21, 9.268, 20.549], [7.794, 4.02, 21.032], [9.164, 7.521, 22.507], [3.91, 0.522, 22.501], [2.545, 7.518, 21.028], [6.352, 0.516, 22.551], [5.111, 4.883, 14.636], [4.583, 4.886, 16.662], [10.402, 4.261, 18.582], [9.249, 9.516, 18.375], [5.511, 6.746, 14.83], [9.158, 0.523, 22.503], [1.445, 5.649, 13.875], [1.568, 5.458, 18.296], [10.458, 5.768, 22.135], [0.482, 2.214, 15.598], [2.545, 4.02, 21.032], [5.21, 9.266, 22.13], [6.675, 2.271, 20.744], [1.43, 9.269, 20.748], [5.64, 4.828, 18.195], [3.34, 7.438, 12.422], [6.355, 4.016, 22.562], [4.587, 8.084, 17.411], [9.204, 2.274, 20.55], [5.207, 5.767, 22.138], [2.542, 0.521, 21.03], [3.954, 2.277, 20.552], [8.828, 5.864, 18.287], [7.796, 7.518, 21.032], [6.651, 0.923, 17.381], [1.426, 5.768, 20.741], [10.345, 0.96, 18.32], [2.471, 10.192, 16.018], [8.431, 7.652, 18.952], [9.329, 2.547, 18.514], [9.162, 4.026, 22.508], [3.958, 9.266, 20.546], [1.425, 2.269, 20.741], [2.529, 0.411, 18.812], [2.704, 2.306, 16.832], [10.484, 6.527, 17.378], [9.173, 9.398, 12.651], [3.824, 1.948, 18.479], [7.476, 9.475, 17.147], [10.457, 9.268, 22.137], [0.366, 6.878, 15.344], [1.106, 7.516, 22.558], [1.101, 0.521, 22.559], [5.207, 2.269, 22.137], [6.938, 6.186, 17.384], [1.105, 4.017, 22.558], [7.75, 4.133, 18.868], [3.914, 7.52, 22.5], [2.708, 8.856, 17.658], [10.456, 2.269, 22.135], [6.113, 7.924, 16.298], [7.978, 0.749, 18.949], [2.791, 9.164, 14.406], [6.681, 9.267, 20.738], [9.204, 5.771, 20.549], [1.667, 6.574, 12.528], [2.861, 4.006, 18.909], [2.319, 7.252, 18.86], [10.097, 8.646, 11.207], [1.241, 0.72, 17.071], [2.643, 0.191, 13.121], [9.484, 8.255, 15.124], [4.928, 0.371, 17.988], [6.945, 4.341, 14.906], [8.94, 2.947, 14.115], [2.012, 3.296, 15.642]]}, "run_times": ["melt and quench of 2 cells with the learned potential PET-MAD, 64 runs (155 atoms): 1,816 to 5,618 s each on 4 vCPUs (AMD EPYC, Intel Xeon).", "r²SCAN relaxation, 128 runs (155 atoms): 90 to 798 s each on 16 vCPUs (AMD EPYC, Intel Xeon).", "HSE06 single point, 4 runs (155 atoms): 434 to 780 s each on 16 vCPUs (AMD EPYC)."]}